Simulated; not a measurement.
{"what": "The least recoil energy that knocks GaCl off a surface, as in sputtering and in the ion step of plasma atomic layer etching", "surface": "bare amorphous InGaZnO₄, then modified (added HCl: 2 in the cell, or 1.7 per nm²)", "kick": "It's given to the group GaCl, led by its Ga, along the outward normal. All its atoms get the same velocity, whereas a real collision usually hits one. Of a recoil of the Ga alone, only 66% would be the motion of the group as a whole, so its threshold could be quite different.", "series": "Other records change the material, its ending, the modifier, its coverage, the kicked atoms or the angle.", "method": "Born–Oppenheimer molecular dynamics in plane-wave PAW DFT, with r²SCAN in VASP, a cutoff of 400 eV and no dipole correction. It has Γ alone, Gaussian smearing of 0.08 eV, whose free energy it follows, and the PAW files Cl, Ga_d, H, In_d, O and Zn.", "search": "The kicked atoms are given one common velocity, and the rest start still, at 0 K. Velocity Verlet moves them on VASP's forces, with no thermostat and a time step that keeps each move under about 0.1 Å. As bonds stretch, the electrons are solved again from spin-polarised starts, and a lower state is taken. A trial near the threshold then goes back to about where that state became the lower. The energy that it still gains is added to the outward motion of the kicked atoms and their ligands. A trial ends once the leading atom has turned back, or has come clear, with whatever it carries, by 2.5 Å more than the covalent radii's sum and at least 4 Å, or by 0.8 Å less once it's over the whole slab and pulled by under 0.2 eV/Å. One that does neither in 1.6 ps or 700 steps, or that nears the slab's next image, counts as not leaving. One that is clear counts as leaving if it has energy to spare. That is its kinetic energy along the normal, less the binding that remains and the numerical drift of the total energy, of which a hot molecule, or one with atoms that weren't kicked, is charged only its rise's share. The binding comes from the slab and the fragment calculated apart, each neutral and as it stands. Kicks are tried until one that takes it off and one that doesn't lie within 6%. That assumes that a stronger kick never does less, which can fail where the atom runs into others or can take them with it.", "limits": "This is one site and one direction, and counts only the first flight. What leaves is taken to be neutral, and the electrons stay in their lowest state that was found. Their total spin is free to change, which a real flight may be too quick for, and would then cost more. There are no vibrations, which would spread the threshold, and no spin–orbit coupling, which would lower it for a heavy open-shell atom. It isn't the ion energy at which sputtering begins, since an ion passes on only part of its energy, and that has to be turned outwards.", "check_against_measurements": "Three thresholds in r²SCAN were checked against electron-beam damage. A threshold's largest part is the energy to free an atom, which was checked by 24 elements' cohesive energies, without zero-point or spin–orbit terms. In r²SCAN those are a mean of 0.36 eV (6%) off, and the differences between elements 0.51 eV (25%), of which 94% have the right sign. The three thresholds meet the marks that were set beforehand, and those differences miss theirs, of 20%. Neither check has a surface of this sort, so it's unchecked.", "slab": "Ga₁₂In₁₂Zn₁₂Cl₂H₈O₅₁, over 116 Å². The slab was cut from a glass that the learned potential PET-MAD-S 1.6 quenched from the melt, and that r²SCAN+rVV10 relaxed to zero stress. Its lower part is held, and carries three split water molecules. That potential placed the water, and annealed the slab, and r²SCAN+rVV10 then chose among several forms. Of the surface before its modification: This is one patch of 1.2 nm² of one glass, whose sites differ from each other and from other patches'. The modified layer is the lowest, in r²SCAN+rVV10 in our DFT code, of those that learned potentials proposed after 4,085 trial structures. A plasma leaves a layer that is less ordered, and often thicker. Its lattice is r²SCAN+rVV10's, from our DFT code. Its free atoms were relaxed in r²SCAN in VASP, to a largest force of 0.04 eV/Å.", "threshold_in_r²SCAN": {"no_threshold": "The search was stopped unfinished, for want of computing time. A kick of 13.93 eV didn't take the Ga off."}, "the_kicked_atoms": {"about": "In r²SCAN, before the kick. Bonds are judged by distance, up to 1.25 times the covalent radii's sum, but none is counted between a compound's cations, and only one for an H on a non-metal. Bader's charges scatter by about 0.1 e between like atoms.", "kicked_mass_Da": 105.2, "depth_of_the_Ga_under_the_highest_atom_Å": 2.51, "bonds_to_the_rest_Å": {"Ga–O": [1.83, 1.86, 1.87]}, "bonds_within_the_group_Å": {"Ga–Cl": [2.15]}, "Bader_charges_e": {"the_kicked_Ga": 1.78, "the_whole_group": 1.19, "mean_of_the_atoms_that_hold_it": {"O": -1.27}}, "the_slab's_gap_on_these_k_points_eV": 1.83}, "frozen_removal_energy": {"about": "The energy to take the kicked atoms far away with every atom frozen, theirs and the slab's, as single points on the r²SCAN structure. The slab and the free atoms are each neutral, and each the lowest that a few starting spins led to. The other methods start from r²SCAN's electronic states, and only rVV10 has long-range dispersion. Nothing relaxes, so it's more than a desorption energy.", "eV": {"r²SCAN": 7.75, "r²SCAN+rVV10": 8.06, "PBEsol": 7.69, "RPBE": 6.16, "HSE06": 7.76}, "the_methods": "agree that it costs energy", "spread_eV": 1.9, "spread_%_of_r²SCAN's": 24.6, "moments_in_r²SCAN_μB": {"free GaCl": 0, "the slab that is left": 2.0}}, "trials_in_r²SCAN": [{"kick_eV": 11.14, "outcome": "the Ga turned back", "after_fs": 411, "steps_calculated": 276, "highest_rise_of_the_group's_centre_Å": 3.79, "drift_of_the_total_energy_%_of_the_kick": 6.8}, {"kick_eV": 13.93, "outcome": "the Ga turned back", "after_fs": 281, "steps_calculated": 191, "highest_rise_of_the_group's_centre_Å": 4.3, "drift_of_the_total_energy_%_of_the_kick": 3.7}], "tests_of_the_method": {"The frozen removal energy in r²SCAN on a shifted 2×2 mesh": {"eV": 7.77, "difference_eV": 0.02, "difference_%": 0.3}}, "structure": {"about": "In Å, with atoms counted from 0.", "cell": [[10.829, 0.0, 0.0], [0.318, 10.751, 0.0], [0.0, 0.0, 26.0]], "symbols": ["O", "O", "Zn", "Zn", "O", "In", "In", "O", "O", "O", "Zn", "O", "O", "In", "Ga", "Ga", "O", "O", "O", "O", "O", "Zn", "O", "In", "In", "O", "O", "O", "O", "In", "O", "In", "Zn", "O", "Ga", "Zn", "In", "O", "Zn", "O", "O", "H", "H", "O", "H", "H", "O", "H", "H", "In", "O", "O", "O", "O", "Ga", "O", "O", "Zn", "O", "O", "Ga", "O", "O", "O", "O", "Ga", "Ga", "In", "Zn", "In", "In", "Ga", "Ga", "O", "O", "O", "O", "O", "Ga", "Cl", "O", "Zn", "O", "O", "O", "O", "O", "Zn", "O", "Zn", "O", "Ga", "O", "Ga", "Cl", "H", "H"], "positions": [[8.868, 9.608, 3.05], [4.489, 2.702, 5.114], [3.717, 7.121, 3.902], [6.086, 3.032, 4.03], [6.423, 4.947, 3.963], [3.377, 4.463, 5.578], [2.622, 1.39, 5.402], [1.716, 3.176, 5.243], [3.888, 10.652, 4.162], [0.259, 7.92, 5.051], [0.766, 6.134, 4.088], [2.601, 5.678, 4.016], [10.501, 5.272, 5.447], [7.698, 0.346, 4.124], [4.83, 9.322, 5.173], [9.493, 8.29, 4.071], [5.386, 7.717, 4.442], [3.435, 8.628, 6.243], [8.09, 4.944, 6.619], [6.345, 10.305, 5.376], [8.415, 7.617, 5.45], [1.709, 9.127, 5.236], [9.246, 10.39, 5.787], [6.727, 6.307, 5.645], [10.23, 7.105, 6.838], [7.258, 2.042, 5.269], [2.184, 5.177, 7.183], [3.678, 0.929, 7.12], [9.913, 2.411, 6.734], [0.573, 3.853, 6.89], [4.987, 5.459, 6.582], [7.68, 9.351, 6.783], [4.381, 7.154, 7.381], [0.994, 0.127, 5.881], [10.218, 0.599, 6.681], [8.079, 2.971, 6.749], [5.629, 1.426, 6.6], [6.286, 7.765, 7.385], [2.419, 8.978, 7.968], [6.467, 2.804, 7.964], [10.09, 6.826, 2.95], [9.985, 6.903, 2.0], [9.552, 5.044, 5.396], [6.706, 1.677, 2.732], [6.159, 1.301, 2.038], [6.772, 5.285, 3.134], [2.513, 8.651, 3.381], [1.832, 8.44, 2.737], [3.297, 10.146, 3.561], [2.43, 5.418, 9.201], [0.56, 8.487, 7.907], [3.223, 7.342, 8.927], [10.43, 5.535, 8.222], [7.166, 5.71, 9.177], [10.201, 9.283, 9.087], [8.739, 8.295, 8.388], [6.561, 0.081, 7.985], [5.736, 4.576, 8.27], [2.842, 10.27, 9.291], [1.496, 2.482, 8.45], [2.929, 1.27, 8.81], [9.946, 0.31, 8.512], [4.321, 4.637, 9.607], [4.341, 1.753, 9.931], [8.987, 3.349, 9.263], [8.691, 4.996, 8.439], [7.06, 7.569, 9.211], [6.414, 1.233, 9.635], [3.801, 8.475, 10.461], [2.051, 2.981, 12.08], [10.625, 1.985, 9.624], [4.743, 3.37, 10.873], [8.292, 3.357, 11.025], [1.344, 4.665, 10.799], [3.908, 3.484, 12.465], [6.547, 2.927, 10.962], [5.686, 8.572, 10.109], [8.969, 4.952, 11.604], [10.803, 5.116, 11.922], [5.756, 9.208, 13.389], [2.448, 8.708, 11.777], [9.119, 0.126, 11.809], [7.623, 6.453, 13.826], [7.978, 7.82, 11.038], [1.348, 1.435, 11.007], [10.468, 6.795, 12.527], [7.633, 10.741, 11.077], [0.647, 8.374, 12.307], [9.482, 2.025, 11.515], [1.802, 10.31, 10.972], [10.671, 9.602, 10.817], [8.562, 6.669, 12.334], [0.334, 3.665, 13.119], [6.775, 9.18, 11.494], [-0.562, 9.914, 13.729], [-0.352, 2.985, 12.913], [7.002, 7.174, 14.0]], "held_atoms": [0, 1, 2, 3, 4, 5, 6, 7, 8, 9, 10, 11, 12, 13, 14, 15, 16, 17, 18, 19, 20, 21, 22, 23, 24, 25, 26, 27, 28, 29, 30, 31, 32, 33, 34, 35, 36, 37, 38, 39, 40, 41, 42, 43, 44, 45, 46, 47, 48], "kicked_atoms": [93, 79], "direction_of_the_kick": [0, 0, 1], "moves_of_over_0.2_Å_by_the_end_of_the_trial_at_13.93_eV": {"In 49": [-0.33, 0.19, 0.03], "O 50": [-0.03, -0.18, 0.18], "O 55": [-0.17, -0.03, 0.42], "Zn 57": [-0.13, 0.1, 0.17], "O 58": [-0.44, 0.15, -0.06], "O 59": [-0.26, 0.0, 0.18], "Ga 60": [-0.22, 0.05, -0.12], "O 61": [-0.03, -0.22, -0.11], "O 62": [-0.4, -0.1, -0.08], "O 63": [-0.14, -0.11, -0.21], "O 64": [-0.05, 0.04, 0.25], "Ga 66": [-0.23, -0.03, 0.02], "In 67": [-0.03, 0.23, -0.03], "In 69": [-0.75, 0.13, -0.1], "In 70": [-0.37, -0.31, -0.05], "Ga 71": [-0.45, -0.2, -0.11], "Ga 72": [-0.27, -0.15, 0.16], "O 73": [-0.62, 0.31, 0.12], "O 74": [-0.66, -0.22, -0.29], "O 75": [-0.35, -0.03, 0.12], "O 76": [-0.04, -0.66, 0.4], "O 77": [-0.04, -0.96, 0.93], "Ga 78": [-0.45, 0.01, 0.47], "Cl 79": [4.21, 0.5, 4.39], "Zn 81": [0.25, 0.19, 0.7], "O 82": [2.14, -1.47, 2.07], "O 83": [1.05, -0.09, 4.83], "O 84": [-0.91, -0.08, 0.41], "O 85": [-0.05, -0.06, 0.7], "O 86": [1.56, -0.08, 3.28], "O 88": [-0.99, -0.72, -0.51], "Zn 89": [-0.23, 0.03, 0.04], "O 90": [-0.27, 0.01, 0.2], "Ga 91": [1.18, -0.17, 2.63], "O 92": [0.32, 0.56, 0.47], "Ga 93": [2.63, 0.2, 4.11], "Cl 94": [1.52, -0.52, 0.58], "H 95": [1.62, 1.58, 1.33], "H 96": [3.18, -3.01, 1.58]}}, "run_times": ["r²SCAN relaxation in VASP (97 atoms): 1,477 s on 16 vCPUs (Intel Xeon).", "single point in VASP (r²SCAN), 4 runs (95 to 97 atoms): 200 to 2,520 s each on 16 vCPUs (AMD EPYC, Intel Xeon).", "single points of a free atom or molecule in VASP, in several spin states (r²SCAN) (2 atoms): 66 s on 16 vCPUs (AMD EPYC).", "a leg of a r²SCAN trajectory in VASP, 13 runs (97 atoms): 393 to 5,034 s each on 16 vCPUs (AMD EPYC, Intel Xeon).", "single points in VASP (r²SCAN, r²SCAN+rVV10, PBEsol, RPBE), 2 runs (95 to 97 atoms): 352 to 1,010 s each on 16 vCPUs (AMD EPYC, Intel Xeon).", "single points of a free atom or molecule in VASP, in several spin states (r²SCAN, r²SCAN+rVV10, PBEsol, RPBE) (2 atoms): 98 s on 16 vCPUs (AMD EPYC).", "r²SCAN single point in VASP, with Bader's charges by critic2 (97 atoms): 315 s on 16 vCPUs (Intel Xeon).", "single points in VASP (r²SCAN, HSE06), 2 runs (95 to 97 atoms): 757 to 2,901 s each on 16 vCPUs (AMD EPYC).", "single points of a free atom or molecule in VASP, in several spin states (r²SCAN, HSE06) (2 atoms): 75 s on 16 vCPUs (AMD EPYC)."]}